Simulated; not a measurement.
{"film": "amorphous In–Ga–Zn oxide (In:Ga:Zn = 1:2:1)", "defect": "one added H", "method": "Plane-wave PAW DFT in VASP 6.6.1, with the potentials In_d, Ga_d_GW, Zn, O and H, at 450 eV, in a periodic amorphous cell of about 72 metal atoms, made self-consistent at the one k-point (¼, ¼, ¼). Each run begins with a rough one in PBEsol, which in a charged cell gives a BRMIX warning, as it starts from neutral atoms. Every run is a single point at a structure that r²SCAN relaxed in our DFT code, in a cell that a learned potential had quenched. A defect's structure is a minimum from a search about one site. It needn't be the lowest there, nor its charge the stable one. The cell has one defect for about 100 O, and a uniform background cancels any charge. Its O are matched to the perfect film's by the least movement, which also names any vacant site, and a distance from the defect is from the nearest of that site and its H. r²SCAN and LAK are meta-GGAs, and HSE06 is a screened hybrid. A hyperfine coupling, as ESR or ENDOR sees it, is between the cell's one unpaired electron and a nucleus, with the atoms at rest, scalar relativity and no spin–orbit coupling. It has an isotropic (Fermi contact) part and a dipolar one, and its principal values include both. The core's polarisation is included for O, and left out for the metals. The nuclear g-factors are 5.586 for ¹H, −0.758 for ¹⁷O, 1.231 for ¹¹⁵In, 1.344 for ⁶⁹Ga and 0.350 for ⁶⁷Zn, from PySCF's table. An atom's spin is that within its own sphere, so the atoms' spins add up to less than one, and H's small sphere holds only about 37% of a neutral H atom's. The spread is the share of the atoms over which the spin lies, by the participation ratio of their spins' sizes. The pattern's standard deviation is that in field of all the ESR lines together, resolved splittings included, from the couplings of all the cell's In, Ga and H, taken as those isotopes, over all directions, at a g of 2 and in a much greater field. It isn't one line's width, and where one nucleus gives most of it, ESR may see separate lines. In, Ga and Zn count as bonded to O within 2.65, 2.35 and 2.5 Å, and to H within 2.45, 2.2 and 2.25, and H to O within 1.3.", "film's_making": "The film is modelled by 8 cubic, periodic and stoichiometric cells of 171 atoms, with no surface and no hydrogen of their own. A learned potential cooled each from a melt, at 10 K/ps from 1,900 to 700 K, at no pressure. r²SCAN relaxed the cells to zero pressure, though a cube keeps a shear stress of about 1 GPa, and aged them: it put a vacancy (neutral, and +2) or a proton at each O, or a hydride beside each metal atom, relaxed, undid that and relaxed again, and kept any form that was over 0.04 eV lower with no O–O or metal–metal bond. A wider search can still find lower ones. A sputtered or ALD film isn't made so, and its structure may differ.", "known_errors": "Such a form is almost never the stable one, and many sites have none. Of about 2,100, 99% lay over the mean of the two neighbouring charges in HSE06, and a neutral H atom by 1.7 to 3.2 eV. In eight small radicals in r²SCAN, each element's largest principal values were on average within 3% of those of PySCF with all electrons. In another, whose spin lies in a p orbital of O, r²SCAN's isotropic part there was 50% too large, and HSE06's 4%. At a Zn with spin in its d shell, the core's term that is left out can exceed the isotropic coupling. In six defects' cells in r²SCAN, four k-points moved the largest isotropic coupling by at most 3%, though in three the gap closed, so a larger cell, which wasn't tried, might not hold the electron so. LAK's and HSE06's values are at r²SCAN's structure, and would differ at their own. No second code has repeated a film.", "lab_check": "Against the largest principal values at ten nuclei, of interstitial Zn in ZnSe, H in CaF₂, muonium in MgO and the radicals ZnH, GaO and InO, HSE06's median miss was 5%, with eight within 30%, which passes our bars of 15% and three quarters. r²SCAN's was 5%, and LAK's 6%. But the only Ga and In among them, in GaO and InO, were 46 and 68% too small in HSE06, 30 and 44% in r²SCAN, and 10 and 12% in LAK. We found no measured coupling of a vacancy, or in a film.", "series": "Hyperfine couplings: added H atoms in amorphous In–Ga–Zn oxide (In:Ga:Zn = 1:2:1)", "cell": {"name": "cell 4, site 84", "atoms_with_no_defect": "In18 Ga36 Zn18 O99", "side_Å": 12.97, "film's_density_g/cm³": 5.66}, "charge": "0", "hydrogen_is": "H on metal", "electrons": "one fewer than O²⁻, OH⁻, H⁻ and H₂ need, as with a neutral H atom or a hole on O", "energy_over_the_mean_of_the_two_neighbouring_charges'_forms_(at_−1,_the_one_that_was_searched_as_H⁻_on_metal)_in_HSE06_in_dft,_which_is_positive_if_this_form_is_never_the_stable_one_eV": 2.36, "spin's_spread": {"r²SCAN": 0.029, "LAK": 0.03, "HSE06": 0.026}, "atom_with_the_most_spin_in_its_sphere": {"r²SCAN": "H 171", "LAK": "H 171", "HSE06": "H 171"}, "nuclei,_which_are_any_H_and_the_atoms_with_the_most_spin_or_contact_density": [{"nucleus": "¹H of atom 171", "neighbours_(and_how_many_O_each_metal_has)": "Ga at 1.71 Å (3 O); nearest O at 2.25 and 2.35 Å", "spin_in_s,_p_and_d": {"r²SCAN": "0.245 0.002 0.000", "LAK": "0.245 0.002 0.000", "HSE06": "0.260 0.002 0.000"}, "isotropic_coupling_MHz": {"HSE06": 986}, "principal_values_MHz": {"HSE06": [977, 984, 998]}}, {"nucleus": "¹⁷O of atom 99", "neighbours_(and_how_many_O_each_metal_has)": "Ga at 1.81 Å (3 O), Ga at 1.84 Å (4 O)", "from_the_defect_Å": 2.44, "in_the_perfect_film": "Ga at 1.79 Å (4 O), Ga at 1.81 Å (4 O)", "moved_from_there_Å": 0.19, "spin_in_s,_p_and_d": {"r²SCAN": "0.003 0.215 0.000", "LAK": "0.004 0.230 0.000", "HSE06": "0.003 0.226 0.000"}, "isotropic_coupling_MHz": {"HSE06": -1}, "principal_values_MHz": {"HSE06": [42, 43, -88]}}, {"nucleus": "¹⁷O of atom 112", "neighbours_(and_how_many_O_each_metal_has)": "Ga at 1.89 Å (5 O), Ga at 1.98 Å (5 O), In at 2.16 Å (5 O)", "from_the_defect_Å": 2.41, "in_the_perfect_film": "Ga at 1.85 Å (5 O), Ga at 1.94 Å (5 O), In at 2.14 Å (5 O)", "moved_from_there_Å": 0.08, "spin_in_s,_p_and_d": {"r²SCAN": "0.003 0.070 0.000", "LAK": "0.003 0.072 0.000", "HSE06": "0.003 0.063 0.000"}, "isotropic_coupling_MHz": {"HSE06": -18.8}, "principal_values_MHz": {"HSE06": [-6.2, -6.4, -43.7]}}, {"nucleus": "⁶⁹Ga of atom 20", "neighbours": "O at 1.81, 1.81 and 1.85 Å; H at 1.71 Å; nearest metal Ga at 3.09 Å", "from_the_defect_Å": 1.71, "in_the_perfect_film": "O at 1.79, 1.85, 1.87 and 1.94 Å; nearest metal Zn at 3.06 Å", "moved_from_there_Å": 1.0, "spin_in_s,_p_and_d": {"r²SCAN": "-0.013 0.039 0.034", "LAK": "-0.013 0.035 0.033", "HSE06": "-0.013 0.045 0.035"}, "isotropic_coupling_MHz": {"HSE06": -297}, "principal_values_MHz": {"HSE06": [-209, -338, -343]}}, {"nucleus": "⁶⁹Ga of atom 35", "neighbours": "O at 1.81, 1.84, 1.85 and 1.87 Å; nearest metal Zn at 3.07 Å", "from_the_defect_Å": 2.66, "in_the_perfect_film": "O at 1.81, 1.81, 1.87 and 1.89 Å; nearest metal Zn at 3.05 Å", "moved_from_there_Å": 0.11, "spin_in_s,_p_and_d": {"r²SCAN": "-0.002 -0.003 0.001", "LAK": "-0.002 -0.004 0.001", "HSE06": "-0.002 -0.003 0.000"}, "isotropic_coupling_MHz": {"HSE06": -34.7}, "principal_values_MHz": {"HSE06": [-33.0, -35.0, -36.0]}}, {"nucleus": "¹¹⁵In of atom 1", "neighbours": "O at 2.05, 2.14, 2.16, 2.16 and 2.26 Å; nearest metal Ga at 2.97 Å", "from_the_defect_Å": 2.91, "in_the_perfect_film": "O at 2.05, 2.14, 2.14, 2.15 and 2.28 Å; nearest metal Ga at 2.98 Å", "moved_from_there_Å": 0.03, "spin_in_s,_p_and_d": {"r²SCAN": "-0.001 -0.001 0.000", "LAK": "-0.001 -0.002 0.000", "HSE06": "-0.001 -0.001 0.000"}, "isotropic_coupling_MHz": {"HSE06": -23.3}, "principal_values_MHz": {"HSE06": [-22.7, -23.5, -23.8]}}, {"nucleus": "⁶⁹Ga of atom 48", "neighbours": "O at 1.87, 1.88, 1.89, 1.94 and 2.11 Å; nearest metal Ga at 2.92 Å", "from_the_defect_Å": 3.05, "in_the_perfect_film": "O at 1.85, 1.86, 1.86, 2.11 and 2.13 Å; nearest metal Ga at 2.97 Å", "moved_from_there_Å": 0.19, "spin_in_s,_p_and_d": {"r²SCAN": "0.000 -0.001 0.000", "LAK": "-0.001 -0.001 0.000", "HSE06": "0.000 -0.001 0.000"}, "isotropic_coupling_MHz": {"HSE06": -7.9}, "principal_values_MHz": {"HSE06": [-6.8, -8.2, -8.6]}}], "ESR_pattern's_standard_deviation_mT": {"whole": {"r²SCAN": 20.5, "LAK": 21.1, "HSE06": 21.6}, "without_the_nucleus_that_adds_most": {"r²SCAN": 11.7, "LAK": 12.8, "HSE06": 12.4}}, "run_times": ["r²SCAN single point with spin, and hyperfine couplings, in VASP (172 atoms): 1,726 s on 16 vCPUs (AMD EPYC).", "LAK single point with spin, and hyperfine couplings, in VASP (172 atoms): 2,451 s on 16 vCPUs (AMD EPYC).", "HSE06 single point with spin, and hyperfine couplings, in VASP (172 atoms): 5,204 s on 32 vCPUs (AMD EPYC)."]}